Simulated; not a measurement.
{"formula": "C10H22O2", "space_group": "P2_1/c", "property": "effective masses", "method": {"name": "r²SCAN+rVV10 without spin–orbit coupling or phonons, as the bare bands' conductivity masses, averaged over each edge's carriers at 300 K", "program": "The DFT code and BoltzTraP2 26.3.1"}, "notes": ["A carrier's mass is the harmonic mean over directions.", "The distance to the next band is the least at one k-point, among the states within 0.1 eV of the edge.", "A density-of-states mass gives the effective density of states at 300 K, and can lie under the conductivity mass where a band isn't parabolic.", "Coordinates of k are in the reciprocal axes of the conventional cell.", "The remaining notes are on the crystal's structure and ground state.", "In a crystal of molecules, the gap in r²SCAN+rVV10 was typically 35 to 45% narrower than by G₀W₀ in our tests."], "structure": {"cell": {"a": 4.669, "b": 5.028, "c": 20.583, "beta": 94.04}, "sites": [["C", "4e", 0.0498, 0.1343, 0.0135], ["C", "4e", 0.2682, 0.1133, 0.0718], ["C", "4e", 0.3105, 0.1294, 0.3188], ["C", "4e", 0.3693, 0.1174, 0.5982], ["C", "4e", 0.4089, 0.6398, 0.8442], ["H", "4e", 0.0258, 0.2697, 0.2525], ["H", "4e", 0.1365, 0.749, 0.4728], ["H", "4e", 0.1424, 0.25, 0.9749], ["H", "4e", 0.1764, -0.0002, 0.1109], ["H", "4e", 0.2185, 0.2445, 0.3577], ["H", "4e", 0.1845, 0.0034, 0.613], ["H", "4e", 0.222, 0.7477, 0.3584], ["H", "4e", 0.4539, 0.5021, 0.558], ["H", "4e", 0.4944, 0.2427, 0.3029], ["H", "4e", 0.4584, 0.0024, 0.559], ["H", "4e", 0.5007, 0.748, 0.3051], ["O", "4e", 0.1003, 0.0939, 0.2657]], "relaxed_in": "r²SCAN+rVV10", "starting_structure": "a measured one from the Crystallography Open Database"}, "values": {"electron_mass_mₑ": 3.4, "electron_masses_by_direction_mₑ": {"along b": 1.9, "along a": 3.3, "normal to the ab plane": 17}, "electron_density_of_states_mass_mₑ": 4.4, "effective_density_of_conduction_states_at_300_K_per_cm3": 2.3e+20, "conduction_bottom_at": "near k = (0.14, 0, 0)", "distance_to_the_next_conduction_band_eV": 0.0, "hole_mass_mₑ": 8.7, "hole_masses_by_direction_mₑ": {"along b": 6.2, "along a": 9.3, "normal to the ab plane": 13}, "hole_density_of_states_mass_mₑ": 7.0, "effective_density_of_valence_states_at_300_K_per_cm3": 4.7e+20, "valence_top_at": "zone-boundary point k = (0.5, 0, 0)", "distance_to_the_next_valence_band_eV": 0.0}, "ground_state": {"method": "r²SCAN+rVV10", "program": "dft", "energy_above_hull_meV_per_atom": 69, "magnetic_order": "none"}, "notes_on_the_results": {"notes": ["The remaining notes are on the crystal's structure and ground state.", "Its volume ends 10% smaller than in the measured structure from which it began. The calculation leaves out thermal and zero-point expansion."], "on_the_method": {"known_error": "We have no test on crystals of molecules or on bands as narrow as its electrons' and holes', whose masses depend strongly on the functional, and whose real carriers often hop as small polarons."}}, "run_times": {"this_property": ["r²SCAN+rVV10 single point with band energies, 6 runs (68 atoms, 24 k-points): from 9 s (bands at 36 k-points) to 33 s (bands at 320 k-points) on 16 vCPUs, summing to 2.1 min.", "BoltzTraP2, band interpolation and Boltzmann transport (68 atoms, 8 bands, 505 irreducible k-points): 5 s on 4 vCPUs (AMD EPYC).", "Together these used 34 vCPU-minutes."]}}